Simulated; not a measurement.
{"formula": "Mn2CoB2", "space_group": "Cmmm", "property": "electric field gradients and quadrupole couplings", "method": {"name": "r²SCAN", "program": "dft", "known_error": "In our tests on 74 crystals, none a known magnet or with a U, 83 quadrupole couplings lay typically 10% from the measured ones, but small ones can be far off, and in four salts with nearly degenerate d orbitals Fe's Mössbauer splittings were mostly 1.6 to 3 times too large."}, "notes": ["The gradients are for atoms at rest. Vzz is the tensor's principal value of largest size. A coupling is the size of eQVzz/h, for the isotope's tabulated quadrupole moment Q (Stone, IAEA, INDC(NDS)-0833, 2021).", "The gradients are those of the magnetic state, whose order, uneven filling of the orbitals or slight distortion can give a site a gradient or an asymmetry that the structure's symmetry forbids. Where it makes a site's atoms differ, the largest is given. An NQR line leaves out the hyperfine field of that order, which would split it.", "The remaining notes are on the crystal's structure and ground state.", "r²SCAN puts the magnetic metals Cr, Fe and Co too low in energy beside many of their compounds, so one that has been made can seem unstable, most of all where that element is among its competing phases.", "r²SCAN can give a metal moments that are too large, or that the real one lacks, and can choose the wrong order."], "caution": "Some of these results are doubtful; see the notes after them.", "values": {"sites": {"Mn": {"Vzz_1e21_V_per_m2": 1.44, "asymmetry": 0.25, "isotope": "55Mn", "quadrupole_coupling_size_MHz": 11.5, "highest_NQR_line_MHz": 3.4}, "Co": {"Vzz_1e21_V_per_m2": -2.14, "asymmetry": 0.26, "isotope": "59Co", "quadrupole_coupling_size_MHz": 21.7, "highest_NQR_line_MHz": 4.63}, "B": {"Vzz_1e21_V_per_m2": 0.25, "asymmetry": 0.61, "Vzz_axis": "along c", "isotope": "11B", "quadrupole_coupling_size_MHz": 0.244, "highest_NQR_line_MHz": 0.129}}}, "structure": {"cell": {"a": 2.936, "b": 10.556, "c": 2.962}, "sites": [["Mn", "4i", 0, 0.1372, 0], ["Co", "2c", 0.5, 0, 0.5], ["B", "4j", 0, 0.2957, 0.5]], "relaxed_in": "r²SCAN", "starting_structure": "a calculated one from the Open Quantum Materials Database"}, "ground_state": {"method": "r²SCAN", "program": "dft", "energy_above_hull_meV_per_atom": 39, "magnetic_order": "ferromagnetic"}, "notes_on_the_results": {"notes": ["By Löwdin's projections, B's p orbital along the axis of Vzz holds 0.95 electrons, and the two across it 0.95 each on average. These counts move charge from anions to cations, so they compare only between sites with like neighbours, and to about 0.03 electron. In our tests an imbalance of under 0.2 electron followed the gradient poorly.", "At Mn and Co, a coarser mesh of k-points may change the gradient by up to a quarter, or by 0.04 × 10²¹ V/m² where it is small."]}, "run_times": {"this_property": ["r²SCAN single point with electric field gradients, 2 runs (5 atoms, spin-polarised): 34 s (3,960 k-points) and 77 s (8,400 k-points) on 16 vCPUs (AMD EPYC).", "r²SCAN single point (5 atoms, 1,944 k-points, spin-polarised): 81 s on 4 vCPUs (AMD EPYC).", "Together these used 35 vCPU-minutes."]}}